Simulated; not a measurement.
{"formula": "Cs6SCl2", "space_group": "Pnnm", "property": "electric field gradients and quadrupole couplings", "method": {"name": "r²SCAN+rVV10", "program": "dft", "known_error": "In our tests on 74 crystals, 83 quadrupole couplings of various elements lay typically 10% from the measured ones, and within 25% four times in five, though small ones can be far off."}, "notes": ["The gradients are for atoms at rest. Vzz is the tensor's principal value of largest size. A coupling is the size of eQVzz/h, for the isotope's tabulated quadrupole moment Q (Stone, IAEA, INDC(NDS)-0833, 2021). A site's number counts its element's sites in the structure's order."], "caution": "Some of these results are doubtful; see the notes after them.", "structure": {"cell": {"a": 8.709, "b": 8.573, "c": 14.272}, "sites": [["Cs", "4g", 0.2018, 0.3335, 0], ["Cs", "8h", 0.2255, 0.8367, 0.1651], ["S", "2a", 0, 0, 0], ["Cl", "4f", 0, 0.5, 0.1847]], "relaxed_in": "r²SCAN+rVV10", "starting_structure": "a calculated one from the Alexandria database"}, "values": {"sites": {"Cs1": {"Vzz_1e21_V_per_m2": -8.92, "asymmetry": 0.04, "isotope": "133Cs", "quadrupole_coupling_size_MHz": 0.74, "highest_NQR_line_MHz": 0.158}, "Cs2": {"Vzz_1e21_V_per_m2": -9.58, "asymmetry": 0.82, "isotope": "133Cs", "quadrupole_coupling_size_MHz": 0.795, "highest_NQR_line_MHz": 0.158}, "S": {"Vzz_1e21_V_per_m2": -0.91, "asymmetry": 0.7, "isotope": "33S", "quadrupole_coupling_size_MHz": 1.53, "highest_NQR_line_MHz": 0.826}, "Cl": {"Vzz_1e21_V_per_m2": 0.21, "asymmetry": 0.33, "Vzz_axis": "at 77° to its shortest bond (to Cs)", "isotope": "35Cl", "quadrupole_coupling_size_MHz": 0.419, "highest_NQR_line_MHz": 0.213}}}, "ground_state": {"method": "r²SCAN+rVV10", "program": "dft", "energy_above_hull_meV_per_atom": 83, "magnetic_order": "none"}, "notes_on_the_results": {"notes": ["At Cl, a coarser mesh of k-points changes the gradient by 5%.", "By Löwdin's projections, Cl's p orbital along the axis of Vzz holds 1.83 electrons, and the two across it 1.84 each on average. These counts move charge from anions to cations, so they compare only between sites with like neighbours, and to about 0.03 electron. In our tests an imbalance of under 0.2 electron followed the gradient poorly.", "At Cs1, Cs2 and S, a coarser mesh of k-points may change the gradient by up to a quarter, or by 0.04 × 10²¹ V/m² where it is small.", "Where the asymmetry is near 1, Vzz's sign and axis say little.", "The remaining notes are on the crystal's structure and ground state.", "The ground state's bands, in r²SCAN+rVV10, touch or overlap only slightly, and that functional can close a real gap."]}, "run_times": {"this_property": ["r²SCAN+rVV10 single point with electric field gradients, 2 runs (18 atoms): 29 s (90 k-points) and 61 s (192 k-points) on 16 vCPUs (Intel Xeon).", "r²SCAN+rVV10 single point (18 atoms, 90 k-points): 46 s on 16 vCPUs (Intel Xeon).", "Together these used 36 vCPU-minutes."]}}